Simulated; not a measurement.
{"formula": "Li2NpSn3Se6", "space_group": "C2/m", "property": "band gap", "method": {"name": "HSE06, without phonons or spin–orbit coupling", "program": "dft", "known_error": "We have no test on such magnets, and in our tests on four magnetic dioxides of actinides HSE06 missed the measured gap by 0.3 eV on average."}, "notes": ["Whether the gap is direct is judged in the zone of the magnetic cell, which is twice as large as the crystal's primitive cell and folds its bands.", "Spin–orbit coupling, which is left out, splits a partly filled f shell, and may change this gap markedly.", "The remaining notes are on the crystal's structure and ground state.", "A partly filled 5f shell has several states in r²SCAN, and a calculation can end in one that is up to 0.1 eV per atom above the lowest, with another gap and another ranking of the magnetic orders.", "The ground state's moments on neptunium are the spins alone, without the orbital moments that spin–orbit coupling brings. The real moments on neptunium, and their order, may be quite different, or they may vanish.", "r²SCAN puts the filled 5f levels of neptunium too high and the empty ones too low, so the real gap may be much wider than r²SCAN's.", "r²SCAN+rVV10 can choose the wrong magnetic order, or give one to a crystal that really has none."], "caution": "The crystal's structure or ground state is in some doubt; see the notes after the results.", "values": {"band_gap_eV": 1.04, "gap_type": "indirect", "least_direct_gap_eV": 1.17, "band_gap_with_spin_orbit_eV": null}, "structure": {"cell": {"a": 7.074, "b": 12.261, "c": 7.305, "beta": 107.96}, "sites": [["Li", "4g", 0, 0.3232, 0], ["Np", "2a", 0, 0, 0], ["Sn", "2d", 0, 0.5, 0.5], ["Sn", "4h", 0, 0.1648, 0.5], ["Se", "4i", 0.2411, 0, 0.7512], ["Se", "8j", 0.2428, 0.1619, 0.2278]], "relaxed_in": "r²SCAN+rVV10", "starting_structure": "a calculated one from the Alexandria database"}, "ground_state": {"method": "r²SCAN+rVV10", "program": "dft", "energy_above_hull_meV_per_atom": 48, "band_gap_eV": 0.61, "band_gap_with_spin_orbit_eV": 0.53, "magnetic_order": "antiferromagnetic"}, "notes_on_the_results": {"notes": ["HSE06 with spin–orbit coupling isn't set up here for magnets. The change that the coupling makes in r²SCAN+rVV10 would leave a gap of 0.96 eV, but what it does to this partly filled shell there needn't hold in HSE06.", "The remaining notes are on the crystal's structure and ground state.", "The ground state's band edges weren't searched for again with spin–orbit coupling, so its gap with that may be too wide."]}, "run_times": {"this_property": ["HSE06 single point with band energies (24 atoms, 12 k-points, bands at 8 k-points, spin-polarised): 25 min on 32 vCPUs (Intel Xeon).", "PBEsol+U single point, 2 runs (24 atoms, 4 k-points, spin-polarised): 23 s to 8.9 min each on 4 vCPUs (Intel Xeon).", "PBEsol+U search for the lowest filling of the orbitals (24 atoms, 4 k-points, spin-polarised, light settings): 9.8 min on 4 vCPUs (Intel Xeon).", "HSE06 single point with band energies, with its SCF unconverged, 2 runs (24 atoms, 12 k-points, bands at 8 k-points, spin-polarised): 5.5 to 10 min each on 32 vCPUs (Intel Xeon).", "Together these used 23 vCPU-hours."]}}